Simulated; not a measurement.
{"formula": "Ti4MoBi", "space_group": "C2/m", "property": "Bader charges", "method": {"name": "r²SCAN, with Bader's analysis of the density", "program": "our DFT code", "known_error": "In our tests on over 100 crystals, our DFT code's and VASP's mean charges of an element differed by 0.01 e in the median, and by about 0.3 e at most, in perchlorates, where our DFT code's match a calculation with all the electrons."}, "notes": ["Sites are numbered by element in the order of the structure's list, and are given only where an element's atoms differ by 0.05 e or more.", "A Bader charge is not an oxidation state: in a salt it's usually smaller, and in an alloy it also counts how the atoms share the space.", "Our own script averages the atoms' charges, and gives any maximum of the density on a bond between two like atoms of a non-metal or metalloid to those atoms.", "Electrons between the atoms, as in an electride, count as an atom's unless the density has a maximum there.", "The values leave out spin–orbit coupling."], "values": {"mean_charges_e": {"Ti": 0.65, "Mo": -1.37, "Bi": -1.23}, "charges_of_unlike_sites_e": {"Ti1": 0.61, "Ti2": 0.69}, "mean_basin_volumes_Å3": {"Ti": 13.9, "Mo": 23.4, "Bi": 27.6}}, "structure": {"cell": {"a": 10.214, "b": 3.462, "c": 6.36, "beta": 108.72}, "sites": [["Ti", "4i", 0.3337, 0, 0.6915], ["Ti", "4i", 0.3372, 0, 0.1481], ["Mo", "2a", 0, 0, 0], ["Bi", "2c", 0, 0, 0.5]], "relaxed_in": "r²SCAN", "starting_structure": "a calculated one from the Alexandria database"}, "ground_state": {"method": "r²SCAN", "program": "our DFT code", "energy_above_hull_meV_per_atom": 38, "magnetic_order": "none"}, "run_times": {"this_property": ["Our DFT code, r²SCAN single point with Bader charges (6 atoms, 864 k-points): 46 s on 4 vCPUs (AMD EPYC)."]}}